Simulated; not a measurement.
{"formula": "Ag5Ga2Sn2", "space_group": "P-1", "property": "plasma frequency and Fermi velocity", "method": {"name": "r²SCAN", "program": "The DFT code and BoltzTraP2 26.3.1", "known_error": "In our tests on 28 metals, its plasma frequencies missed the measured ones by 13% in the median and were mostly too high, most of all in the magnets Fe and FeSn, at 1.7 and 2.6 times the measured."}, "notes": ["BoltzTraP2 interpolated the bands from 13563 irreducible k-points. The sums over the Fermi surface are at 300 K, without spin–orbit coupling. The plasma frequency is Drude's, unscreened. All electrons are taken to have one mean free path λ, which isn't calculated. Correlations that make electrons heavier are left out.", "The remaining notes are on the crystal's structure and ground state.", "r²SCAN puts grey tin, the reference for Sn, about 0.1 eV per atom too far below white tin, the metal (against the real difference in Mehl et al., arXiv:2010.07168). So a metal's formation energy can be about 0.1 eV too high for each Sn atom, as our fit to measured intermetallics also finds, with a wide scatter. That changes its energy above the hull only where elemental Sn is a competing phase."], "values": {"plasma_frequency_eV": 5.61, "rms_fermi_velocity_1e5_m_per_s": 9.06, "resistivity_times_mean_free_path_1e-16_ohm_m2": 14.9, "lowest_plasma_frequency_eV": 4.41, "highest_plasma_frequency_eV": 6.89, "resistivity_times_mean_free_path_along_best_axis_1e-16_ohm_m2": 10.2, "resistivity_times_mean_free_path_along_worst_axis_1e-16_ohm_m2": 22.6}, "structure": {"cell": {"a": 5.255, "b": 5.639, "c": 7.055, "alpha": 71.58, "beta": 71.86, "gamma": 66.67}, "sites": [["Ag", "1a", 0, 0, 0], ["Ag", "2i", 0.2768, 0.8782, 0.6086], ["Ag", "2i", 0.3026, 0.3351, 0.7264], ["Ga", "2i", 0.1762, 0.6485, 0.354], ["Sn", "2i", 0.2803, 0.2203, 0.1685]], "relaxed_in": "r²SCAN", "starting_structure": "a calculated one from the Alexandria database"}, "ground_state": {"method": "r²SCAN", "program": "dft", "energy_above_hull_meV_per_atom": 105, "magnetic_order": "none"}, "notes_on_the_results": {"notes": ["The plasma frequency is 6.89 eV at 26° from b, 5.26 at 8° from a and 4.41 at 11° from [01−1], with a root mean square of 5.61. On their own k-mesh, these sums have 0.29 states per eV and atom at the Fermi level.", "The resistivity times λ is 10.2 × 10⁻¹⁶ Ω m² at 26° from [1−1−1], 16.9 at 9° from a and 22.6 at 11° from [01−1], with a harmonic mean of 14.9."]}, "run_times": {"this_property": ["r²SCAN single point with band energies, 24 runs (9 atoms, 288 k-points): from 13 s (bands at 320 k-points) to 2.0 min (bands at 1,130 k-points) on 16 vCPUs, summing to 16 min.", "BoltzTraP2, band interpolation and Boltzmann transport, 3 runs (9 atoms, 5 bands): from 10 s (218 irreducible k-points) to 22 s (1,673 irreducible k-points) on 4 vCPUs (AMD EPYC), summing to 44 s.", "BoltzTraP2, band interpolation and Boltzmann transport, 2 runs (9 atoms, 5 bands): 52 s (4,578 irreducible k-points) and 8.6 min (13,563 irreducible k-points) on 32 vCPUs (AMD EPYC).", "Together these used 9.4 vCPU-hours."]}}